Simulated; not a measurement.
{"material": "amorphous As₈Te₈₄Se₈", "nominal_atomic_percent": {"As": 8.0, "Se": 8.0, "Te": 84.0}, "how_its_cells_were_made": "A learned potential (a NEP) cooled 6 melts of about 100 atoms (starting temperature 1200 K) at 0.7 K/ps, under 0.3 GPa, and another, PET-MAD, annealed them. VASP, in r²SCAN+rVV10 without spin, then relaxed each glass's atoms and volume at 0 K. The melts were cooled under a load, which was chosen to bring six trial glasses near their measured densities. So fast a quench leaves more disorder than a real glass has, and the composition may really crystallise or unmix.", "cells": 6, "density": {"method": "The volume that VASP's r²SCAN+rVV10 gave after the learned potential's quench.", "known_error": "It was about 4% under the measured density in 32 chalcogenide glasses and films.", "g_per_cm3": 5.61}, "thermal_conductivity": {"method": "Calculated by the harmonic theory of Allen and Feldman, in r²SCAN+rVV10 without spin, by our plane-wave PAW DFT code. That relaxed each cell's atoms again at its volume, to 0.003 eV/Å, and found its force constants by perturbation theory, at 300 eV and Γ. They were interpolated to 4×4×4 wavevectors. The long-ranged forces of the Born charges are left out in every cell, where the filled and empty levels at that k-point, which may be a defect's, lie within 0.5 eV, and the levels there are smeared by 0.05 eV. A mode's diffusivity sums its couplings to the others by the heat flux, and we gave that sum's delta function a Gaussian's standard deviation of 0.26 to 0.27 meV, which is four spacings of the lower half of the modes. The modes have Bose–Einstein statistics, and the structure is frozen at every temperature. Anharmonicity, the long free paths of sound waves, any electrons' heat and a film's interfaces are left out.", "known_error": "It usually reads low, and it failed its check on changes. For about 35 chalcogenide glasses and films at room temperature, it gave a median of about 0.75 of the measured value, and 0.6 to 1.15 for eight in ten. Most bulk selenides read about 0.7, as did Ge₂Sb₂Te₅, the best-measured film, while one laboratory's films and two Te-rich glasses mostly read high. It followed the changes among bulk Ge–Ga–Se glasses, but among like tellurides it did worse than assuming none. Other temperatures are unchecked, and many such glasses soften or crystallise below 600 K.", "numerical_tests": "In tests on about ten chalcogenide cells, another k-point moved the value at 300 K by up to 4%, and the recommended 500 eV by about 1% at most. Leaving out the Born charges' forces lowered it by 2 to 6%. VASP's force constants, with our own sum, gave 7% more in one cell. Twice the atoms moved GeSe₂'s by −1 ± 3%.", "cautions": ["Some of these results are doubtful; see the notes after them."], "at_300_k_w_per_m_k": 0.145, "its_standard_error_over_the_cells": 0.003, "by_cell_at_300_k_w_per_m_k": {"1": 0.143, "2": 0.137, "3": 0.156, "4": 0.149, "5": 0.15, "6": 0.137}, "thermal_diffusivity_at_300_k_mm2_per_s": 0.127, "by_temperature_w_per_m_k": {"100 K": 0.138, "150 K": 0.143, "200 K": 0.144, "250 K": 0.145, "300 K": 0.145, "400 K": 0.146, "500 K": 0.146, "600 K": 0.146}, "notes_on_the_results": {"cautions": ["In cells 1, 2, 3 and 5, some interpolated modes away from Γ are imaginary, and are left out.", "Cell 5: It had an imaginary mode of 0.6 cm⁻¹ at Γ, and was pushed along that and relaxed again."]}}, "minimum_thermal_conductivity": {"method": "Cahill and Pohl's formula, for comparison, with the speeds of sound from Voigt's averages of VASP's r²SCAN+rVV10 elastic constants. For those a learned potential proposed how the ions follow a strain.", "known_error": "It reads high. For about 35 chalcogenides, the value at 300 K was a median 1.3 times the measured one, and 1.1 to 2.1 for eight in ten. Such cells' Young's moduli average about 14% under the measured ones, so the speeds are probably a little low.", "longitudinal_and_transverse_speeds_km_per_s": [2.16, 1.15], "at_300_k_w_per_m_k": 0.23, "at_high_temperature_w_per_m_k": 0.23}, "thermodynamics": {"method": "Our harmonic sums over the same r²SCAN+rVV10 modes of our DFT code, at constant volume.", "known_error": "They weren't checked against measurements. They leave out anharmonicity, expansion, the glass transition and the configurational entropy.", "heat_capacity_j_per_g_k": {"100 K": 0.176, "150 K": 0.192, "200 K": 0.199, "250 K": 0.202, "300 K": 0.204, "400 K": 0.206, "500 K": 0.207, "600 K": 0.207}, "vibrational_entropy_at_300_k_j_per_k_and_mole_of_atoms": 50.9, "zero_point_energy_mev_per_atom": 17.1}, "vibrations": {"method": "Our sums over the same harmonic r²SCAN+rVV10 modes and Allen–Feldman diffusivities of our DFT code, with the cells pooled. A participation ratio is 1 where all atoms share a mode's energy equally.", "known_error": "They weren't checked against measurements. In four cells of various glasses, VASP's wavenumbers agreed within about 5 cm⁻¹ (root mean square). So small a cell describes the lowest band poorly, and overstates a localised mode's participation ratio.", "columns": ["per cent of the modes", "their mean diffusivity in mm²/s", "per cent of the conductivity at 300 K", "their mean participation ratio at Γ"], "by_wavenumber_per_cm": {"0 to 20": [4.4, 0.451, 15.9, 0.47], "20 to 40": [14.1, 0.255, 28.8, 0.5], "40 to 60": [16.9, 0.177, 23.9, 0.49], "60 to 80": [15.9, 0.125, 15.9, 0.42], "80 to 100": [11.5, 0.081, 7.4, 0.3], "100 to 120": [7.0, 0.048, 2.7, 0.17], "120 to 140": [7.4, 0.044, 2.5, 0.18], "140 to 160": [8.0, 0.031, 1.9, 0.16], "160 to 180": [7.3, 0.016, 0.9, 0.09], "180 to 200": [3.4, 0.004, 0.1, 0.04], "200 to 220": [2.3, 0.002, 0.0, 0.03], "220 to 240": [1.2, 0.001, 0.0, 0.03], "240 to 260": [0.5, 0.0, 0.0, 0.03], "260 to 280": [0.2, 0.0, 0.0, 0.03]}}, "run_times": ["r²SCAN+rVV10 relaxation, perturbation theory and Allen–Feldman sums in our DFT code, 6 runs (100 atoms): 3,174 to 7,545 s each on 16 vCPUs (AMD EPYC)."]}